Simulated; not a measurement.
{"title": "The resistivity that dilute Cu adds to Ta", "method": "Plane-wave PAW DFT in our DFT code, at 570 eV with a Fermi–Dirac smearing of 0.1 eV. In a small cell of 64 sites, r²SCAN relaxed each defect from one or more shaken starts with no symmetry, and the lowest end was searched for lower electronic and magnetic states in each functional but LAK, which is run without spin, and only where r²SCAN finds no moment. A moment that gains under 0.01 eV is dropped. That form, and up to two within 0.2 eV of it, were then relaxed with their symmetry held in a large cell of 216 sites at the crystal's own lattice, which chose between them. The resistivity is that of a lone defect in the infinite metal, to all orders in the large cell's self-consistent potential (on 4×4×4 k-points), and is averaged over its equivalent sites and orientations. One at.% is one defect for each 100 of the crystal's atoms. PBEsol, RPBE and LAK take the same structure, scaled to their own volume of the crystal. It's the cold, dilute limit, with no phonons, clusters or Kondo effect, and with no spin–orbit coupling unless that is named.", "our tests": "In our r²SCAN tests on about ten symmetric defects in six good metals, a denser mesh or a smearing of 0.04 eV changed the resistivity by at most 2%, and a cell of half the size by at most 4% (or 5% for one very weak scatterer). On 28 impurities' places, about twice as many fresh starts of the same kinds found nothing lower by more than about 0.01 eV, but other kinds of start often did. The functionals' spread is no bound on the error. Where H, B, C, N, O, F, P, S, Cl or Ar stands for a host atom, it was also searched from farther off that site. That found a lower form or pair at about one site in five, as their records say. Other guests had that search only in a few roomy hosts. About 600 of the searched sites also had a wider search in VASP, which led to a still lower form or pair at about 4% of them, so some of the rest probably have one too.", "lab check": "This method passed its lab check on elemental metals. The main method differed from the measured residual resistivities of 67 solutes and vacancies, in 12 elemental metals, by 30% on average, where our limit for passing is 35%. The 6 vacancies were off by a factor of 1.6 on average (5 too high), and the 12 solutes in cobalt by a factor of 1.6 on average (11 too low). The worst was a magnetic solute, too low by a factor of 4.9 in r²SCAN, but within a quarter in three other functionals. The main method differed from 6 less certain values, among them Ru's only two, by a factor of 2.3 on average. We found no measurement for Rh, Ir or a compound.", "host": {"formula": "Ta", "structure": "bcc", "space group": "Im-3m (229)", "a, b and c in r²SCAN, Å": [3.305, 3.305, 3.305]}, "defects": [{"defect": "Cu on the Ta site", "the added resistivity in the dilute limit, in µΩ·cm per at.%, as a mean over directions": {"r²SCAN": 4.36, "PBEsol": 4.09, "RPBE": 4.36, "LAK": 5.15}, "the methods' range, as % of their mean": 24, "that resistivity from the small cell, in r²SCAN": {"relaxed": 4.4, "with the host's atoms left on their sites": 4.17, "relaxed, with spin–orbit coupling": 4.47}, "the relaxed defect, in r²SCAN": {"nearest atoms' distances from it, Å (and those of their sites in the perfect crystal)": ["8 Ta at 2.84 (2.86)", "6 Ta at 3.32 (3.31)"], "largest move of a host atom, Å": 0.02, "swelling of the crystal at a fixed number of sites, Å³, from the stress": -5.7, "Bader charge, e": -0.78}, "search": {"starts": 1}}], "series": ["The resistivity of Cu in place of an atom in conductors for wiring", "The resistivity of foreign atoms on the Ta site of Ta"], "structures, in r²SCAN": {"crystal": {"primitive vectors, Å": [[-1.6527, 1.6527, 1.6527], [1.6527, -1.6527, 1.6527], [1.6527, 1.6527, -1.6527]], "atoms, Å": ["Ta 0 0 0"], "supercell, in primitive vectors": [[6, 0, 0], [0, 6, 0], [0, 0, 6]]}, "Cu on the Ta site": {"place in the crystal, Å": [0.0, 0.0, 0.0], "nearest atoms, from there": ["Cu 0 0 0", "Ta 1.642 1.642 -1.642", "Ta -1.642 -1.642 1.642", "Ta 1.642 -1.642 1.642", "Ta -1.642 1.642 -1.642", "Ta -1.642 1.642 1.642", "Ta 1.642 1.642 1.642", "Ta 1.642 -1.642 -1.642", "Ta -1.642 -1.642 -1.642", "Ta 3.317 0 0", "Ta -3.317 0 0", "Ta 0 3.317 0", "Ta 0 0 3.317", "Ta 0 -3.317 0", "Ta 0 0 -3.317", "Ta 0 -3.294 3.294", "Ta 0 3.294 -3.294", "Ta -3.294 0 3.294", "Ta 3.294 3.294 0", "Ta 3.294 0 3.294", "Ta -3.294 3.294 0", "Ta 0 3.294 3.294", "Ta 0 -3.294 -3.294", "Ta 3.294 0 -3.294", "Ta 3.294 -3.294 0", "Ta -3.294 0 -3.294", "Ta -3.294 -3.294 0"]}}, "run_times": ["r²SCAN relaxation of the perfect crystal in our DFT code (1 atoms): 8 s on 8 vCPUs (AMD EPYC).", "r²SCAN relaxations from several starts, without symmetry, in our DFT code (64 atoms): 1,540 s on 16 vCPUs (Intel Xeon 6975P-C).", "r²SCAN search for lower electronic states in our DFT code (64 atoms): 10,001 s on 16 vCPUs (Intel Xeon).", "PBEsol stresses of the perfect crystal, for its volume, in our DFT code (1 atoms): 8 s on 8 vCPUs (AMD EPYC).", "PBEsol search for lower electronic states in our DFT code (64 atoms): 703 s on 16 vCPUs (Intel Xeon).", "RPBE stresses of the perfect crystal, for its volume, in our DFT code (1 atoms): 8 s on 8 vCPUs (AMD EPYC).", "RPBE search for lower electronic states in our DFT code (64 atoms): 937 s on 16 vCPUs (Intel Xeon).", "r²SCAN relaxation in our DFT code (216 atoms): 464 s on 16 vCPUs (AMD EPYC).", "r²SCAN residual resistivity in our DFT code, in which at least one calculation stopped for want of memory: 109 s on 16 vCPUs (AMD EPYC).", "r²SCAN residual resistivity in our DFT code (216 atoms): 37 s on one H100.", "PBEsol residual resistivity in our DFT code, in which at least one calculation stopped for want of memory: 233 s on 16 vCPUs (Intel Xeon 6975P-C).", "PBEsol residual resistivity in our DFT code (216 atoms): 31 s on one H100.", "RPBE residual resistivity in our DFT code, in which at least one calculation stopped for want of memory: 588 s on 16 vCPUs (Intel Xeon).", "RPBE residual resistivity in our DFT code (216 atoms): 41 s on one H100.", "LAK stresses of the perfect crystal, for its volume, in our DFT code (1 atoms): 8 s on 8 vCPUs (AMD EPYC).", "LAK residual resistivity in our DFT code, in which at least one calculation stopped for want of memory: 212 s on 16 vCPUs (AMD EPYC).", "LAK residual resistivity in our DFT code (216 atoms): 37 s on one H100.", "r²SCAN residual resistivity in our DFT code, 2 runs (64 atoms): 144 to 238 s each on 16 vCPUs (Intel Xeon, Intel Xeon 6975P-C).", "r²SCAN+SOC residual resistivity in our DFT code, in which at least one calculation stopped for want of memory: 1,043 s on 16 vCPUs (Intel Xeon).", "r²SCAN+SOC residual resistivity in our DFT code (64 atoms): 47 s on one H100.", "r²SCAN single point on the perfect supercell in our DFT code, 2 runs (64 to 216 atoms): 75 to 311 s each on 16 vCPUs (Intel Xeon, Intel Xeon 6975P-C).", "PBEsol single point on the perfect supercell in our DFT code (216 atoms): 241 s on 16 vCPUs (Intel Xeon 6975P-C).", "RPBE single point on the perfect supercell in our DFT code (216 atoms): 141 s on 16 vCPUs (AMD EPYC).", "r²SCAN stresses of the perfect crystal, for its volume, in our DFT code (1 atoms): 9 s on 8 vCPUs (AMD EPYC)."]}